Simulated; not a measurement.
{"formula": "AuCr3O8", "space_group": "C2/m", "property": "magnetocrystalline anisotropy and orbital moments", "method": {"name": "r²SCAN with spin–orbit coupling, in the projected form, by second variation", "program": "dft", "known_error": "On insulators with first-row d³ or high-spin d⁵ ions in our tests, it missed the measured anisotropy by up to 0.35 meV per magnetic atom. On eight of those in the DFT code, second variation missed by up to 0.13 meV, which was half of that crystal's measured value, and gave the wrong sign for one with a tiny anisotropy. r²SCAN has no unique form for spins that can tilt. On 60 random magnets with small cells, in the DFT code but with older PAW data and coarser k-meshes, the spin–orbit part in its multicollinear form, which we trust less, differed from the projected form's by a median of 21%, and had the other sign for 6. In the projected form, second variation came within 10% of self-consistent runs for 56 of the 58 of those that had both."}, "notes": ["These values belong to the calculated collinear order, which may well not be the real one, and another order would have others.", "In the calculated order, spins are opposed in half of the Cr1–Cr1 pairs at 5.09 Å and in all at 5.44 Å. An element's sites are numbered as they come in the structure. The real crystal's pattern can be another.", "With so heavy an element, second variation can be a third off a self-consistent result.", "The anisotropy is for 0 K, and includes the dipolar energy. We haven't tested the orbital moments against measurements.", "The remaining notes are on the crystal's structure and ground state.", "In our tests on oxides, the gap in r²SCAN with a U missed measured ones by 0.5 eV on average, and was about as often too wide as too narrow.", "With spin–orbit coupling a gap in r²SCAN+U is usually too narrow, so it needn't be nearer the real one than the gap without.", "r²SCAN+U can choose the wrong magnetic order, or give one to a crystal that really has none."], "caution": "Some of these results are doubtful; see the notes after them.", "structure": {"cell": {"a": 8.612, "b": 5.435, "c": 7.961, "beta": 99.88}, "sites": [["Au", "2a", 0, 0, 0], ["Cr", "2c", 0, 0, 0.5], ["Cr", "4i", 0.3262, 0, 0.3013], ["O", "4i", 0.2108, 0, 0.4432], ["O", "4i", 0.2243, 0, 0.1069], ["O", "8j", 0.0609, 0.2509, 0.6744]], "relaxed_in": "r²SCAN+U (U = 1 eV on Cr)", "starting_structure": "a calculated one from the Materials Project"}, "values": {"anisotropy_constant_MJ_per_m3": 0.067, "anisotropy_energy_meV_per_magnetic_atom": 0.077, "easy_axis": "[1 −0.46 0.90]", "hard_axis": "[3 4 −3]", "direction_is_clear_of_the_known_error": false, "orbital_moments_μB": {"spins along [1 −0.46 0.90]": {"Cr1": -0.028}, "spins along [−0.09 1 0.42]": {"Cr1": -0.027}}}, "ground_state": {"method": "r²SCAN+U", "program": "dft", "energy_above_hull_meV_per_atom": 60, "magnetic_order": "antiferromagnetic"}, "notes_on_the_results": {"notes": ["Spin–orbit coupling is added to the collinear state by second variation. In r²SCAN the spin moments within atomic spheres are Cr1 ±2.24, Cr2 ±0.05 μB. This calculation leaves out the U, so its moments and gap differ from the ground state's. Without spin–orbit coupling, and on a rough k-mesh, the gap is about 1.3 eV.", "The easiest direction comes out as [1 −0.46 0.90]. Spins along [−0.09 1 0.42] cost 0.077 meV per magnetic atom more, and along [3 4 −3], the hardest, 0.116. The barrier between the first two is K = 0.067 MJ/m³. In our tests on insulators semilocal functionals have missed by as much as this K, so which direction is easiest is in some doubt. The order has less symmetry than the crystal, and this is for the domain whose spins are reversed by the shortest step along [110] and kept by that along [1 −1 0].", "In meV per magnetic atom, the energy along [−0.09 1 0.42] less that along [1 −0.46 0.90] is made of +0.071 from spin–orbit coupling in second variation and +0.006 from the dipolar fields between the atoms (without a sample's shape). Half the change in each element's spin–orbit energy is Au +0.002, Cr +0.069, O +0.002. That splits what two elements cause together equally between them, and would add up to the first part if second order were exact.", "Orbital moments are means over a site's atoms, projected on orthogonalised (Löwdin) atomic orbitals, in second variation, and positive where parallel to the atom's spin.", "The dipolar part is summed over the spin density of the run without spin–orbit coupling. It leaves out each atom's field on itself, taking an atom to be all the points that lie nearest to it.", "In its projected form, r²SCAN sees the spin density only along the direction that is being tested, so a tilt of the spins away from that direction has no exchange field.", "The finest k-mesh has 240 points, with a smearing of 0.05 eV. The directions are compared by their free energies at that smearing. The PAW data and the cutoff, of 594 eV, are the defaults of the DFT code."]}, "run_times": {"this_property": ["r²SCAN single point (24 atoms, 30 k-points, spin-polarised): 35 s on 4 vCPUs (Intel Xeon).", "NumPy and SciPy, dipolar sum over the spin density: 20 s on 4 vCPUs (Intel Xeon).", "r²SCAN single point with force-theorem magnetic anisotropy, continued from the converged state, 2 runs (24 atoms, 30 k-points, spin-polarised): 2.2 min and 8.0 min (240-point k-mesh for the non-self-consistent bands) on 4 vCPUs (Intel Xeon).", "Together these used 44 vCPU-minutes."]}}